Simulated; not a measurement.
{"formula": "Rb2Ni3Se4", "space_group": "Fddd", "property": "spin–orbit splittings at the band edges", "method": {"name": "r²SCAN with spin–orbit coupling", "program": "dft", "known_error": "In our tests on 11 semiconductors with no atom heavier than tellurium, r²SCAN's split-off energies were typically 5% under the measured ones (in Carrier and Wei, arXiv:cond-mat/0403409), while its gaps are usually too narrow, and its spin splittings have had only one test against measurement (Sakano et al., arXiv:1205.3005)."}, "notes": ["The bands, and so the gap, were made self-consistent with spin–orbit coupling, with no atom moved.", "The crystal has an inversion, which with time reversal keeps every level twofold, so no band's spins are split.", "Coordinates of k are in the reciprocal axes of the conventional cell."], "values": {"r²SCAN_gap_without_the_coupling_eV": 0.74, "r²SCAN_gap_with_the_coupling_eV": 0.73, "valence_top_at": "near k = (0.67, 0, 0)", "conduction_bottom_at": "near k = (0.22, 0.65, 0.02)", "valence_spin_splitting_meV": 0, "valence_spin_splitting_coefficient_α_eV_Å": 0, "conduction_spin_splitting_meV": 0, "conduction_spin_splitting_coefficient_α_eV_Å": 0}, "structure": {"origin_choice": 2, "cell": {"a": 6.056, "b": 10.578, "c": 28.05}, "sites": [["Rb", "16g", 0.125, 0.125, 0.5478], ["Ni", "8a", 0.125, 0.125, 0.125], ["Ni", "16g", 0.125, 0.125, 0.3746], ["Se", "32h", 0.1224, 0.2913, 0.0706]], "relaxed_in": "r²SCAN", "starting_structure": "a calculated one from the Materials Project"}, "ground_state": {"method": "r²SCAN", "program": "dft", "energy_above_hull_meV_per_atom": 0, "magnetic_order": "none"}, "notes_on_the_results": {"notes": ["Without the coupling, neither edge is a threefold level that lies clear of the other bands, so no split-off energy is given.", "The remaining notes are on the crystal's structure and ground state.", "At its size, the gap in r²SCAN is typically 20 to 40% too narrow, by our tests, and can be under half the real one."]}, "run_times": {"this_property": ["r²SCAN+SOC single point with band energies (18 atoms, 36 k-points, with a search for the band edges over many further k-points): 48 s on 16 vCPUs (AMD EPYC)."]}}